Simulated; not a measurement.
{"formula": "Y3ScZn8", "space_group": "R3m", "property": "plasma frequency and Fermi velocity", "method": {"name": "r²SCAN", "program": "The DFT code and BoltzTraP2 26.3.1", "known_error": "In our tests on 28 metals, its plasma frequencies missed the measured ones by 13% in the median and were mostly too high, most of all in the magnets Fe and FeSn, at 1.7 and 2.6 times the measured."}, "notes": ["BoltzTraP2 interpolated the bands from 1794 irreducible k-points. The sums over the Fermi surface are at 300 K, without spin–orbit coupling. The plasma frequency is Drude's, unscreened. All electrons are taken to have one mean free path λ, which isn't calculated. Correlations that make electrons heavier are left out."], "values": {"plasma_frequency_eV": 3.6, "rms_fermi_velocity_1e5_m_per_s": 4.0, "resistivity_times_mean_free_path_1e-16_ohm_m2": 16.4, "lowest_plasma_frequency_eV": 3.47, "highest_plasma_frequency_eV": 3.66, "resistivity_times_mean_free_path_along_best_axis_1e-16_ohm_m2": 15.5, "resistivity_times_mean_free_path_along_worst_axis_1e-16_ohm_m2": 18.7}, "structure": {"cell": {"a": 5.372, "c": 26.313}, "sites": [["Y", "3a", 0, 0, 0], ["Y", "3a", 0, 0, 0.1258], ["Y", "3a", 0, 0, 0.5048], ["Sc", "3a", 0, 0, 0.6287], ["Zn", "3a", 0, 0, 0.3144], ["Zn", "3a", 0, 0, 0.8147], ["Zn", "9b", 0.1665, 0.8335, 0.8991], ["Zn", "9b", 0.1677, 0.8323, 0.3967]], "relaxed_in": "r²SCAN", "starting_structure": "a calculated one from the Alexandria database"}, "ground_state": {"method": "r²SCAN", "program": "dft", "energy_above_hull_meV_per_atom": 71, "magnetic_order": "none"}, "notes_on_the_results": {"notes": ["The plasma frequency is 3.66 eV in the ab plane and 3.47 along c, with a root mean square of 3.60. On their own k-mesh, these sums have 0.57 states per eV and atom at the Fermi level.", "The resistivity times λ is 15.5 × 10⁻¹⁶ Ω m² in the ab plane and 18.7 along c, with a harmonic mean of 16.4."]}, "run_times": {"this_property": ["r²SCAN single point with band energies (12 atoms, 242 k-points, bands at 48 k-points): 34 s on 4 vCPUs (AMD EPYC).", "r²SCAN single point with band energies, 8 runs (12 atoms, 242 k-points): from 11 s (bands at 98 k-points) to 97 s (bands at 1,794 k-points) on 16 vCPUs (AMD EPYC), summing to 5.3 min.", "BoltzTraP2, band interpolation and Boltzmann transport, 5 runs (12 atoms, 9 bands): from 3 s (48 irreducible k-points) to 20 s (1,794 irreducible k-points) on 4 vCPUs (AMD EPYC), summing to 39 s.", "Together these used 89 vCPU-minutes."]}}